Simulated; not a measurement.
{"formula": "POBr3", "space_group": "Pnma", "property": "refractive index and optical absorption", "method": {"name": "r²SCAN+rVV10 by independent particles, moved to HSE06's gap, without excitons, local fields, phonons or spin–orbit coupling", "program": "dft", "known_error": "In our tests on three crystals of molecules or rare-gas atoms the refractive index was 6 to 9% too high, partly because their relaxed cells are denser than the measured ones."}, "notes": ["Local fields, which are strong in a molecule or a molecular ion, would lower the index most along its bonds, and can halve the birefringence.", "The onsets rest on HSE06's gap, which is too narrow in such crystals, and leave out excitons, which lower a real edge and so take back much of that error, or reverse it. In our two tests, that gap lay 0.3 and 0.4 eV above the measured edge of absorption.", "Coordinates of k are in the reciprocal axes of the conventional cell.", "The remaining notes are on the crystal's structure and ground state.", "In a crystal of molecules, the gap in r²SCAN+rVV10 was typically 35 to 45% narrower than by G₀W₀ in our tests."], "values": {"refractive_index_at_long_wavelengths": 1.84, "electronic_permittivity": 3.39, "refractive_index_at_589_nm": 1.88, "refractive_index_at_589_nm_by_polarisation": {"along a": 1.8, "along b": 1.93, "along c": 1.91}, "birefringence_at_long_wavelengths": 0.112, "birefringence_at_589_nm": 0.127, "abbe_number": 30, "onset_of_direct_absorption_at_1_per_μm_eV": 4.68, "onset_above_band_gap_eV": 0.29, "onset_of_direct_absorption_at_10_per_μm_eV": 5.09, "direct_absorption_at_589_nm_per_μm": 0, "efficiency_of_an_ideal_solar_cell_0.5_μm_thick_by_direct_absorption_percent": 0.0}, "structure": {"cell": {"a": 9.135, "b": 9.71, "c": 6.143}, "sites": [["P", "4c", 0.1954, 0.25, 0.1316], ["O", "4c", 0.3406, 0.25, 0.0292], ["Br", "4c", 0.0186, 0.25, 0.8949], ["Br", "8d", 0.1574, 0.0716, 0.3389]], "relaxed_in": "r²SCAN+rVV10", "starting_structure": "a measured one from the Crystallography Open Database"}, "ground_state": {"method": "r²SCAN+rVV10", "program": "dft", "energy_above_hull_meV_per_atom": 3, "magnetic_order": "none"}, "notes_on_the_results": {"notes": ["Every transition is moved up by 0.88 eV, which makes the least direct gap 4.44 eV, as in HSE06. The band gap in HSE06 is 4.39 eV, and without phonons nothing is absorbed between the two.", "The transition across r²SCAN+rVV10's least direct gap, at a point near k = (0, 0, 0.33), is forbidden or nearly so: its Kane energy 2|p|²/m is under 0.01 eV. The first transition at that point whose mean Kane energy is 1 eV or more lies 1.49 eV higher.", "Some polarisation reaches 1 per μm at 4.65 eV, and at 4.78 eV all of them do, a spread of 0.12 eV. By axis, it is first reached at 4.78 eV along a, 4.69 eV along b and 4.65 eV along c.", "Up to 11 eV, the mean ε₂, smoothed by 0.1 eV, has peaks of 2.5 at 6.0 eV, 5.0 at 8.3 eV and 5.4 at 9.6 eV.", "The remaining notes are on the crystal's structure and ground state.", "Its volume ends 6% smaller than in the measured structure from which it began. The calculation leaves out thermal and zero-point expansion."]}, "run_times": {"this_property": ["HSE06 single point with band energies (20 atoms, 12 k-points, bands at 8 k-points): 26 s on 16 vCPUs (AMD EPYC).", "r²SCAN+rVV10 single point with independent-particle optics (20 atoms, 45 k-points, 162 bands, k·p interpolation between the k-points): 91 s on 4 vCPUs (AMD EPYC).", "r²SCAN+rVV10 single point with independent-particle optics (20 atoms, 45 k-points, 1 k-point for the optics, 48 empty bands): 51 s on 4 vCPUs (AMD EPYC).", "Together these used 16 vCPU-minutes."]}}